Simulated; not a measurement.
{"formula": "TiNbGe2Sb2", "space_group": "P4mm", "property": "orbital make-up of the electronic states", "method": {"name": "r²SCAN, with Löwdin's projections of the states", "program": "our DFT code", "known_error": "In our tests on 61 crystals, our DFT code and VASP agreed within 0.05 eV on a centre and 1 point on a share nine times in ten, but another choice of orbitals often changes a share by 10 to 60% of itself, and typically moves a centre by 0.1 eV, or by 0.3 for an early metal's d and 0.7 for a metal's p."}, "notes": ["Our DFT code projects the states on free atoms' orbitals, made orthogonal by Löwdin's method, and our own script averages over energy, so counts and shares are approximate.", "A shell's centre is the mean energy of the middle 80% of its filled states, over all its element's atoms, and its marks are the means around their 10% and 90% points. Its count includes its share of the bonds, so a formally empty shell has one too.", "Energies are from the Fermi level, and states are counted down to −17 eV. A shell may have gaps between its marks, so its centre is a mean and needn't be a level. Weight in a distant band can pull a mark far out, and the centre too.", "Densities of states are of both spins, and are converged to about 5%, except beside narrow peaks and in dips. Those at the Fermi level are averaged over about 0.1 eV, so beside a steep edge they take in its tail.", "The rest of the states lies in shells that aren't named, such as most elements' outer s, or in no orbital, as between the atoms. Most metals' empty p shells aren't projected on, so their neighbours' counts and shares take in part of that weight.", "These states are calculated without spin–orbit coupling, which would split Sb 5p."], "values": {"filled_shells": {"Ti 3d": {"electrons_per_atom": 3.1, "centre_eV": -1.68, "lower_mark_eV": -5.5, "upper_mark_eV": -0.4}, "Nb 4d": {"electrons_per_atom": 4.5, "centre_eV": -2.47, "lower_mark_eV": -7.0, "upper_mark_eV": -0.7}, "Ge 4s": {"electrons_per_atom": 1.3, "centre_eV": -8.89, "lower_mark_eV": -12.0, "upper_mark_eV": -4.0}, "Ge 4p": {"electrons_per_atom": 2.8, "centre_eV": -3.76, "lower_mark_eV": null, "upper_mark_eV": -1.3}, "Sb 5s": {"electrons_per_atom": 1.6, "centre_eV": -9.54, "lower_mark_eV": -11.7, "upper_mark_eV": -5.4}, "Sb 5p": {"electrons_per_atom": 3.4, "centre_eV": -3.26, "lower_mark_eV": -6.8, "upper_mark_eV": -1.2}}, "states_at_the_fermi_level_per_eV_per_atom": 0.33, "mean_states_per_eV_per_atom_in_ranges_from_the_fermi_level": {"−1.5 to 0 eV": 0.53, "−0.3 to 0 eV": 0.34, "0 to 0.3 eV": 0.3, "0 to 1.5 eV": 0.35}, "shares_at_the_fermi_level_percent": {"Ti 3d": 39, "Nb 4d": 32, "Sb 5p": 13, "Ge 4p": 10, "Ge 4s": 1, "Sb 5s": 1, "the rest": 4}, "states_at_the_fermi_level_per_eV_per_atom_of_its_element": {"Ti 3d": 0.77, "Nb 4d": 0.63, "Ge 4s": 0.011, "Ge 4p": 0.098, "Sb 5s": 0.008, "Sb 5p": 0.13}}, "structure": {"cell": {"a": 3.712, "c": 8.252}, "sites": [["Ti", "1a", 0, 0, 0], ["Nb", "1b", 0.5, 0.5, 0.4923], ["Ge", "2c", 0.5, 0, 0.2441], ["Sb", "1a", 0, 0, 0.6364], ["Sb", "1b", 0.5, 0.5, 0.8649]], "relaxed_in": "r²SCAN", "starting_structure": "a calculated one from the Open Quantum Materials Database"}, "ground_state": {"method": "r²SCAN", "program": "our DFT code", "energy_above_hull_meV_per_atom": 0, "magnetic_order": "none"}, "notes_on_the_results": {"notes": ["Part of Ge 4p lies far down, among the s bands, which pull its lower mark down to −9.4 eV, so that isn't given as a value.", "Within 1.5 eV of the Fermi level the density of states, per eV and atom and averaged over about 0.1 eV, is highest (0.87) at −1.30 eV. Within 1.5 eV of the Fermi level it is lowest (0.21) at +0.85 eV."]}, "run_times": {"this_property": ["Our DFT code, r²SCAN single point with density of states (6 atoms, 500 k-points, 2,592-point k-mesh for the density of states): 60 s on 4 vCPUs (AMD EPYC)."]}}